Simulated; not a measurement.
{"step": "Ti(N(CH3)2)Cl2* → TiCl2* + N(CH3)2*", "face": "Ti₅Si₃(0001)", "about": "Part of a network of reactions for the thermal atomic layer deposition of Ti5Si3 on itself. The slab was cut from the crystal at rev-vdW-DF2's lattice (a = 7.444, c = 5.105 Å), and is 7.7 Å thick, with its lowest 53% of atoms held and Si and Ti outermost. In rev-vdW-DF2 it had the lowest surface energy of 13 endings of 3 low-index faces that aren't polar, each in its smallest cell, at chemical potentials midway between those of the film's equilibria with its two neighbouring solids. It's a magnet in rev-vdW-DF2, with up to 0.3 μB on an atom, and the learned potentials that proposed its structures take no spin. In rev-vdW-DF2's tests of this slab with Cl, CO and an adatom, a finer k-mesh than the energies' moved an energy of adsorption by up to 0.005 eV (0.2%), and more held layers by 0.08 eV (3.8%), where the percentages are of those energies' mean size. The moments lie in the slab's held underside, and the calculated crystal has none. They vary by a few μB a cell with the method and the k-mesh, at little cost in energy. r²SCAN+rVV10 would make the clean slab a stronger magnet, and 10 meV an atom lower than without spin, but that state isn't used.", "method": "Plane-wave PAW DFT in our DFT code. rev-vdW-DF2 made the structures and vibrations, from starts that learned potentials proposed, and r²SCAN+rVV10, optB88-vdW and RPBE are single points on those structures. optB88-vdW is close kin to rev-vdW-DF2, so their agreement shows little, and RPBE has no dispersion, so it binds large fragments too weakly. A star marks what is adsorbed. Each fragment is alone in its cell on a clean face, where a film that grows is crowded and rough. Energies are electronic, with no zero-point energy unless they say so. The slab is Ti54Si36, with its lowest 48 atoms held, in a cell of 1.44 nm² by 25 Å, with a dipole correction. Its k-mesh is 2×2 shifted for structures and 3×3 shifted for energies, which are extrapolated from a Gaussian smearing of 0.2 eV. Each energy had a search for lower electronic states. rev-vdW-DF2's also tested for a magnet, and the other methods have spin only where it found one. Wavenumbers are with the slab held still, so by the reduced mass the stretch of a bond to one of its atoms is too low, by up to about half where that atom is much the lighter. Reactants and products are each at their lowest found, and apart, from runs that aren't among those timed here. Atoms count as bonded within 1.22 times the sum of their covalent radii plus 0.1 Å, and hollows of different stacking aren't told apart.", "search": "The learned potential PET-MAD began 18 scans and 40 guesses with the bonds half made, and refined the lowest, which it also tried at 24 other places. Another learned potential climbed from 32 copies of the lowest tops. DFT tried 1 of the lowest paths, and a lower one may exist. Moves between sites and conformers are taken to be faster than the step. One calculator jumped between all these structures, which is the likely cause of any warning on its trajectory's energy.", "known_errors": ["Against 15 barriers of small molecules on Ru, Rh, Ir and NiAl, derived from measurements (three are those of functionals that match molecular beams, one of them RPBE), the mean absolute error was 0.41 eV (46% of the mean size) in rev-vdW-DF2, 0.50 (55%) in r²SCAN+rVV10, 0.35 (39%) in optB88-vdW and 0.16 (18%) in RPBE. On average rev-vdW-DF2 put the 7 from the gas 0.56 eV (77%) too low, the 5 splittings on the surface 0.29 eV (31%) too low and the 3 recombinations 0.28 eV (22%) too high. In rev-vdW-DF2, 29 differences between them of over 0.2 eV (0.87 on average) were 58% off, and 86% had the right sign. So rev-vdW-DF2 missed our pass mark (0.2 eV and 25%, with differences under 50% off and 85% right in sign). RPBE met it. Trends between faces are barely tested. No measured case had a halogen, a precursor or a large ligand, or was on Mo or a silicide.", "In all 26 whole reactions that were checked against tabulated enthalpies (of metal halides, carbonyls and RuO₄), all four methods put the way from the gaseous precursor to the film too far uphill, by a mean 1.6 to 1.9 eV a molecule (47% to 57% of the mean size). Their spread doesn't show this error, and how it's shared among the steps is unknown.", "A random 162 steps were searched again on PET-MAD alone, about three times as hard and from another seed. In rev-vdW-DF2 its top was over 0.1 eV lower (about 14% of a typical barrier) in 24, and that much higher in 11. Only 10 of the lower ones were converged saddles that lead to the products, and those were at most 0.5 eV lower.", "As a test of the program alone, VASP made r²SCAN+rVV10 single points on the same structures for 1099 steps of smaller fragments without spin. Its barriers differed from our DFT code's by a mean 0.004 eV (0.6% of their mean size), and by at most 0.03."], "outcome": "The top is a saddle that was converged on DFT's forces, with a negative curvature along its mode. DFT relaxations from its two sides gave the structures before and after it. Those could stop at 0.05 eV/Å, so either may be a shelf and no true minimum.", "top_above_the_reactants_eV": {"rev-vdW-DF2": 0.58, "r²SCAN+rVV10": 0.66, "optB88-vdW": 0.6, "RPBE": 0.56, "range": "0.10 eV, 17% of their mean size (0.08 eV without RPBE)"}, "reaction_energy_eV": {"rev-vdW-DF2": -0.04, "r²SCAN+rVV10": -0.03, "optB88-vdW": 0.09, "RPBE": 0.21, "range": "0.25 eV, of values near zero (0.13 eV without RPBE)", "signs": "differ"}, "rates": {"about": "By transition-state theory, at kT/h over the highest in free energy of the top and the two sides, with no tunnelling, diffusion or count of equivalent paths. Where two fragments meet, a constant is per site, and is to be multiplied by both coverages. The adsorbate's atoms vibrate harmonically on a rigid slab, with imaginary modes and those under 50 cm⁻¹ raised to that, which understates the entropy of what is loosely bound.", "°C": [200, 300, 400], "forward": {"rev-vdW-DF2_zero_point_change_to_the_top_eV": -0.03, "rev-vdW-DF2_prefactor_over_the_top_at_300_°C_per_s": "3.3e+12", "log10_rate_constant_per_s": {"rev-vdW-DF2": [6.6, 7.6, 8.4], "r²SCAN+rVV10": [5.8, 7.0, 7.8], "optB88-vdW": [6.4, 7.5, 8.2], "RPBE": [6.9, 7.9, 8.6], "range": [1.1, 0.9, 0.8], "range_without_RPBE": [0.8, 0.6, 0.6]}}, "backward": {"rev-vdW-DF2_zero_point_change_to_the_top_eV": -0.01, "rev-vdW-DF2_prefactor_over_the_top_at_300_°C_per_s": "1.6e+13", "log10_rate_constant_per_s": {"rev-vdW-DF2": [6.7, 7.9, 8.7], "r²SCAN+rVV10": [5.9, 7.3, 8.2], "optB88-vdW": [7.8, 8.8, 9.5], "RPBE": [9.6, 10.2, 10.7], "range": [3.7, 2.9, 2.5], "range_without_RPBE": [1.9, 1.5, 1.3]}}}, "in_rev-vdW-DF2": {"apart": {"Ti(N(CH3)2)Cl2*": "Ti to 3 Si and 4 Ti; N to 1 Ti; Cl to 1 Ti (×2)", "TiCl2*": "Ti to 3 Si and 4 Ti; Cl to 1 Ti (×2)", "N(CH3)2*": "C to 1 Ti (×2); H to 1 Ti (×2); N to 3 Ti"}, "along_the_path": {"before": {"eV_against_the_top_on_the_structures_mesh": -0.6, "parting_Ti1–N6_Å": 2.11, "bonded": "Ti to 3 Si and 4 Ti; N to 1 Ti; Cl to 1 Ti (×2)"}, "top": {"eV_against_the_top_on_the_structures_mesh": 0.0, "parting_Ti1–N6_Å": 3.43, "bonded": "Ti to 3 Si and 4 Ti; N to 1 Ti; Cl to 1 Ti (×2)"}, "after": {"eV_against_the_top_on_the_structures_mesh": -0.64, "parting_Ti1–N6_Å": 4.35, "bonded": "Ti to 3 Si and 4 Ti; C to 1 Ti (×2); H to 1 Ti (×2); N to 3 Ti; Cl to 1 Ti (×2)"}}, "at_the_top": {"bonds_to_the_slab_Å": {"Ti1–Ti(s)": [2.56, 3.02, 3.05, 3.16], "Ti1–Si(s)": [2.64, 2.72, 2.78], "N6–Ti(s)": [1.98], "Cl11–Ti(s)": [2.48], "Cl12–Ti(s)": [2.47]}, "own_bonds_Å": {"C2–N6": 1.47, "N6–C7": 1.46, "Ti1–Cl11": 2.42, "Ti1–Cl12": 2.43}, "bader_charge_e": -0.64, "bader_charges_e": {"Ti1": 1.23, "C2": 0.29, "N6": -1.14, "C7": 0.31, "Cl11": -0.68, "Cl12": -0.68}, "work_function_eV": {"clean": 4.54, "with_it": 4.26}, "d_band_centre_of_the_bonded_atoms_when_clean_eV": 1.02, "moment_of_the_cell_μB": {"clean": 2.07, "with_it": 0.71}, "largest_move_of_a_slab_atom_Å": 0.28, "wavenumbers_cm-1": "30i 80 82 87 100 122 134 162 170 175 196 211 264 278 291 299 340 495 896 1009 1048 1092 1099 1196 1357 1389 1407 1414 1437 1462 2770 2873 2892 2918 2924 2989", "structure_Å": "Ti1 0.00 0.00 1.29; C2 3.05 2.32 2.84; H3 2.58 1.89 3.74; H4 3.67 3.18 3.14; H5 3.71 1.56 2.40; N6 2.01 2.72 1.87; C7 1.09 3.64 2.51; H8 0.19 3.82 1.87; H9 1.57 4.60 2.77; H10 0.66 3.22 3.44; Cl11 -1.86 1.05 2.42; Cl12 0.37 -2.11 2.43; Ti(s) 0.09 0.00 -1.27; Ti(s) 2.20 1.91 0.07; Ti(s) 0.57 -2.72 0.04; Ti(s) -2.57 0.98 0.04; Si(s) 2.24 -0.75 -0.05; Si(s) -1.73 -1.41 -0.13; Si(s) -0.30 2.28 -0.27"}}, "doubts": ["Some of these results are doubtful; see the notes after them."], "notes_on_the_results": {"doubts": ["Ti(N(CH3)2)Cl2* has no spin in r²SCAN+rVV10, which would make the slab a stronger magnet. Its energy includes rev-vdW-DF2's change with spin less the clean slab's, of -0.04 eV.", "Ti(N(CH3)2)Cl2* had the program's warning on its electronic state: unconfirmed state.", "TiCl2* has no spin in r²SCAN+rVV10, which would make the slab a stronger magnet. Its energy includes rev-vdW-DF2's change with spin less the clean slab's, of -0.05 eV.", "TiCl2* had the program's warning on its electronic state: unconfirmed state.", "N(CH3)2* has no spin in r²SCAN+rVV10, which would make the slab a stronger magnet. Its energy includes rev-vdW-DF2's change with spin less the clean slab's, of -0.04 eV.", "N(CH3)2* had the program's warning on its electronic state: unconfirmed state.", "The top has no spin in r²SCAN+rVV10, which would make the slab a stronger magnet. Its energy includes rev-vdW-DF2's change with spin less the clean slab's, of -0.05 eV.", "The top had the program's warning on its electronic state: unconfirmed state."]}, "run_times": ["a search for a fragment's poses with the learned potential PET-MAD (102 atoms): 699 s on 16 vCPUs (Intel Xeon).", "a search for a step's saddles with the learned potential PET-MAD (102 atoms): 1,207 s on 16 vCPUs (AMD EPYC).", "rev-vdW-DF2 search for a saddle and its ends in our DFT code, with the learned potential PET-MAD choosing the steps (102 atoms): 2,011 s on 16 vCPUs (Intel Xeon).", "rev-vdW-DF2 relaxation of a slab in our DFT code (90 atoms): 360 s on 16 vCPUs (AMD EPYC).", "rev-vdW-DF2 single point on a slab in our DFT code, with a search for lower electronic states, 4 runs (90 to 102 atoms): 38 to 9,352 s each on 16 vCPUs (AMD EPYC, Intel Xeon).", "r²SCAN+rVV10 single point on a slab in our DFT code, with a search for lower electronic states, 2 runs (90 to 102 atoms): 231 to 334 s each on 16 vCPUs (AMD EPYC, Intel Xeon).", "optB88-vdW single point on a slab in our DFT code, with a search for lower electronic states (90 atoms): 889 s on 16 vCPUs (AMD EPYC).", "RPBE single point on a slab in our DFT code, with a search for lower electronic states (90 atoms): 1,175 s on 16 vCPUs (AMD EPYC).", "searches for saddles and their ends with a learned potential, and not DFT (102 atoms): 42 s on one shared H100.", "rev-vdW-DF2 single point on a slab in our DFT code, with a search for lower electronic states (102 atoms): 718 s on 32 vCPUs (AMD EPYC).", "optB88-vdW single point on a slab in our DFT code, with a search for lower electronic states (102 atoms): 462 s on 32 vCPUs (AMD EPYC).", "RPBE single point on a slab in our DFT code, with a search for lower electronic states (102 atoms): 355 s on 32 vCPUs (AMD EPYC).", "rev-vdW-DF2 force constants of an adsorbate by finite differences in our DFT code, 2 runs (102 atoms): 1,322 to 1,393 s each on 16 vCPUs (AMD EPYC)."]}